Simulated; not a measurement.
{"formula": "Rb2Li2SiO4", "space_group": "P-1", "property": "spin–orbit splittings at the band edges", "method": {"name": "r²SCAN with spin–orbit coupling", "program": "dft", "known_error": "In our tests on 11 semiconductors with no atom heavier than tellurium, r²SCAN's split-off energies were typically 5% under the measured ones (in Carrier and Wei, arXiv:cond-mat/0403409), while its gaps are usually too narrow, and its spin splittings have had only one test against measurement (Sakano et al., arXiv:1205.3005)."}, "notes": ["The bands, and so the gap, were made self-consistent with spin–orbit coupling, with no atom moved.", "The crystal has an inversion, which with time reversal keeps every level twofold, so no band's spins are split.", "Coordinates of k are in the reciprocal axes of the conventional cell.", "The remaining notes are on the crystal's structure and ground state.", "The gap in r²SCAN is typically 20 to 30% too narrow, by our tests."], "structure": {"cell": {"a": 5.458, "b": 5.634, "c": 8.672, "alpha": 83.65, "beta": 74.92, "gamma": 85.94}, "sites": [["Rb", "2i", 0.025, 0.1521, 0.2651], ["Rb", "2i", 0.2911, 0.7256, 0.0205], ["Li", "2i", 0.1971, 0.593, 0.4197], ["Li", "2i", 0.4287, 0.1857, 0.4387], ["Si", "2i", 0.3535, 0.3137, 0.72], ["O", "2i", 0.1398, 0.3581, 0.6128], ["O", "2i", 0.2298, 0.2057, 0.9023], ["O", "2i", 0.4196, 0.8663, 0.3807], ["O", "2i", 0.4994, 0.5598, 0.7191]], "relaxed_in": "r²SCAN", "starting_structure": "a calculated one from the Materials Project"}, "values": {"r²SCAN_gap_without_the_coupling_eV": 4.78, "r²SCAN_gap_with_the_coupling_eV": 4.78, "valence_top_at": "near k = (0, 0.21, −0.33)", "conduction_bottom_at": "Γ", "valence_spin_splitting_meV": 0, "valence_spin_splitting_coefficient_α_eV_Å": 0, "conduction_spin_splitting_meV": 0, "conduction_spin_splitting_coefficient_α_eV_Å": 0}, "ground_state": {"method": "r²SCAN", "program": "dft", "energy_above_hull_meV_per_atom": 0, "magnetic_order": "none"}, "notes_on_the_results": {"notes": ["Without the coupling, neither edge is a threefold level that lies clear of the other bands, so no split-off energy is given."]}, "run_times": {"this_property": ["r²SCAN+SOC single point with band energies (18 atoms, 36 k-points, with a search for the band edges over many further k-points): 16 s on 16 vCPUs (AMD EPYC)."]}}